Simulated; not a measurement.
{"formula": "V5Mo4Mn", "space_group": "P4/mmm", "property": "vacancy", "of": {"defect": "Mn vacancy", "charge": 0}, "method": {"name": "r²SCAN supercell, relaxed in a fixed cell", "program": "dft", "known_error": "In 25 pure metals the vacancy's energy was 0.3 eV from the measured one on average and up to 1.1 eV off; no alloy or metallic compound was checked, and of magnetic compounds only two oxides, whose O vacancies were 0.3 and 0.9 eV too high."}, "notes": ["It is in a ferrimagnetic supercell of 100 atoms that repeats every 9.6 Å.", "In the compound the chemical potential of Mn is at most its element's, and wherever it is lower, the vacancy costs less by as much.", "The remaining notes are on the crystal's structure and ground state.", "r²SCAN can give a metal moments that are too large, or that the real one lacks, and can choose the wrong order."], "values": {"formation_energy_with_its_atom_put_in_its_element_eV": 3.06, "the_same_with_no_atom_moved_eV": 3.18, "element_as": "antiferromagnetic δ-Mn (space group Im-3m, lower in r²SCAN than its usual form)", "change_of_net_moment_muB": -2.0}, "structure": {"cell": {"a": 3.05, "c": 15.211}, "sites": [["V", "1a", 0, 0, 0], ["V", "2g", 0, 0, 0.2016], ["V", "2g", 0, 0, 0.4015], ["Mo", "2h", 0.5, 0.5, 0.1007], ["Mo", "2h", 0.5, 0.5, 0.3024], ["Mn", "1d", 0.5, 0.5, 0.5]], "relaxed_in": "r²SCAN", "starting_structure": "a calculated one from the Alexandria database"}, "ground_state": {"method": "r²SCAN", "program": "dft", "energy_above_hull_meV_per_atom": 22, "magnetic_order": "ferrimagnetic"}, "notes_on_the_results": {"notes": ["Relaxing moves the nearest atoms: 8 V by 0.04 Å inwards; 2 Mo by 0.01 Å inwards; 4 Mn by 0.08 Å outwards.", "A learned potential (PET-OMat) gave DFT its first guess. It also pushed the atoms around this vacancy to look for other minima, and the lowest that it reached in that way led DFT to a higher form. Also relaxed: the same site from a pushed guess, 0.61 eV higher (its largest move is V's 2.46 Å and its shortest new contact is V–V at 2.62 Å). That comparison is only on the relaxation's coarser k-points."]}, "run_times": {"this_property": ["The learned potential PET-OMat, relaxations of a supercell with a vacancy (99 atoms, 1 defect position): 71 s on 16 vCPUs (AMD EPYC).", "r²SCAN relaxation in a fixed cell, 3 runs (12 k-points, spin-polarised, 4 steps): from 2.4 min (99 atoms) to 5.5 min (100 atoms) on 16 vCPUs, summing to 13 min.", "r²SCAN single point, 3 runs (spin-polarised): from 38 s (10 atoms, 1,080 k-points) to 11 min (99 atoms, 108 k-points) on 16 vCPUs (AMD EPYC), summing to 13 min.", "r²SCAN single point (10 atoms, 120 k-points, spin-polarised): 59 s on 4 vCPUs (Intel Xeon).", "Together these used 7.3 vCPU-hours.", "Its runs, timed or not, include those on the perfect crystal, but not any shared ones behind its element's energy."]}}